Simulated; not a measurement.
{"formula": "Nd4V5Si4O22", "space_group": "P-1", "property": "lattice thermal conductivity", "of": {"temperature_K": 300}, "method": {"name": "harmonic phonons by finite displacements in r²SCAN+U", "program": "Our DFT code for the forces and phonopy 4.13 for the interpolation, with our own scripts for the force constants and sums", "known_error": "In our tests of r²SCAN, 11 of 136 crystals with a measured structure had an imaginary mode, and in 7 crystals whose lowest mode was at 20i to 73i cm⁻¹, VASP's lay within 9 cm⁻¹ of it."}, "notes": ["Its magnetic state has less symmetry than its space group, as has any distortion that comes with it, which can split modes, and where it makes two kinds of one named point, the softer is listed.", "Wavevectors q are in the reciprocal axes of the conventional cell.", "Our tests of these vibrations against measurement had no crystal with a partly filled 4f shell in the core.", "The remaining notes are on the crystal's structure and ground state.", "Nd is calculated as trivalent, with its 4f electrons held in the core, so their moment and levels are left out. Its PAW file is pslibrary's, regenerated with an added f projector that was set by agreement with VASP.", "In our tests on oxides, the gap in r²SCAN with a U missed measured ones by 0.5 eV on average, and was about as often too wide as too narrow.", "r²SCAN+U can choose the wrong magnetic order, or give one to a crystal that really has none.", "With a U, an order of the d orbitals can distort a crystal far more than it really does."], "caution": "Some of these results are doubtful; see the notes after them.", "structure": {"cell": {"a": 5.614, "b": 7.236, "c": 11.041, "alpha": 80.16, "beta": 89.72, "gamma": 67.55}, "sites": [["Nd", "2i", 0.1332, 0.7125, 0.2568], ["Nd", "2i", 0.4152, 0.145, 0.251], ["V", "1a", 0, 0, 0], ["V", "1b", 0, 0, 0.5], ["V", "1c", 0, 0.5, 0], ["V", "1d", 0.5, 0, 0], ["V", "1e", 0.5, 0.5, 0], ["Si", "2i", 0.2011, 0.5921, 0.7293], ["Si", "2i", 0.3669, 0.2754, 0.5428], ["O", "2i", 0.0137, 0.4511, 0.1835], ["O", "2i", 0.0624, 0.8229, 0.6604], ["O", "2i", 0.1503, 0.7001, 0.0143], ["O", "2i", 0.2165, 0.1209, 0.5835], ["O", "2i", 0.2383, 0.0448, 0.868], ["O", "2i", 0.2466, 0.4367, 0.6348], ["O", "2i", 0.2723, 0.9557, 0.1297], ["O", "2i", 0.3233, 0.3747, 0.4009], ["O", "2i", 0.3298, 0.8441, 0.408], ["O", "2i", 0.3607, 0.2863, 0.0221], ["O", "2i", 0.4649, 0.548, 0.8079]], "relaxed_in": "r²SCAN+U (U = 1 eV on V)", "starting_structure": "a measured one from the Crystallography Open Database"}, "values": {"conductivity_W_per_m_K": null}, "ground_state": {"method": "r²SCAN+U", "program": "our DFT code", "energy_above_hull_meV_per_atom": 0, "magnetic_order_without_4f_moments": "ferromagnetic", "kind_of_order_is_decided_in_this_method": false}, "notes_on_the_results": {"notes": ["No conductivity was calculated, since the Boltzmann equation needs every phonon to be real.", "There are imaginary modes at 2 of the 8 wavevectors that were calculated. The lowest calculated mode is 23i cm⁻¹ at q = (0, 1/2, 0). It has 57% of its kinetic energy on O and 41% on Nd. O moves furthest. So the crystal would probably distort at 0 K, unless zero-point motion prevents it. Heat can make such a structure stable, which harmonic phonons can't show.", "Its d or f orbitals are ordered, and how its modes split depends on which of their states the search found.", "The remaining notes are on the crystal's structure and ground state.", "The crystal's relaxation began in space group C2/m with 35 atoms in the primitive cell, and didn't keep that symmetry.", "The magnetic order is undecided, since the lowest states are too close to rank with confidence."]}, "run_times": {"this_property": ["Our DFT code, r²SCAN+U single point, 319 runs (70 atoms, 72 k-points, spin-polarised): 4.0 to 19 min each on 16 vCPUs, summing to 52 h.", "Our DFT code, r²SCAN+U single point, 636 runs (140 atoms, 36 k-points, spin-polarised): 4.3 to 24 min each on 32 vCPUs, summing to 130 h.", "Our DFT code, PBEsol+U single point, 4 runs (spin-polarised): from 3.1 min (70 atoms, 12 k-points) to 42 min (70 atoms, 64 k-points) on 16 vCPUs (Intel Xeon), summing to 54 min.", "Our DFT code, PBEsol+U search for the lowest filling of the orbitals (70 atoms, 4 k-points, spin-polarised, light settings): 10 min on 16 vCPUs (Intel Xeon).", "Our DFT code, PBEsol+U relaxation, unconverged (70 atoms, 30 k-points, spin-polarised, 30 steps): 3.8 h on 16 vCPUs (Intel Xeon).", "Our DFT code, PBEsol+U relaxation, 2 runs (70 atoms, spin-polarised, 2 steps): 16 min (60 k-points) and 18 min (30 k-points) on 16 vCPUs.", "Our DFT code, PBEsol+U single point with band energies, 3 runs (35 atoms, 105 k-points, spin-polarised): from 3.8 min (bands at 29 k-points) to 9.2 min (bands at 167 k-points) on 16 vCPUs (Intel Xeon), summing to 17 min.", "Our DFT code, PBEsol+U DFPT permittivity and Born charges with their ground state (35 atoms, 105 k-points, spin-polarised): 80 min on 32 vCPUs (Intel Xeon).", "phonopy, phonon spectrum and thermal properties from given force constants (35 atoms): 22 s on 4 vCPUs (AMD EPYC).", "phonopy, phonon density of states from given force constants (35 atoms): 7 s on 4 vCPUs (AMD EPYC).", "Together these used 5135 vCPU-hours."]}}